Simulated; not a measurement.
{"formula": "VFe", "space_group": "Pm-3m", "property": "relaxed structure and formation energy", "method": {"name": "r²SCAN", "program": "dft", "known_error": "On magnetic metals in our tests, it missed measured formation enthalpies by 0.08 eV per atom and volumes by 2% on average."}, "notes": ["A learned potential took the relaxation's first steps, and DFT finished it. No distortion of lower symmetry was looked for, except any that an order of spins or orbitals brings, so the crystal may be unstable against one.", "The hull is built from a list of measured and predicted phases of these elements, in the same method. Most of those were relaxed by a learned potential and then loosely by DFT, which in a few left the potential's cell as it was.", "In our tests the cohesive energies of 22 transition metals missed by 0.4 eV per atom on average, and a compound carries its elements' errors in proportion.", "The states at the Fermi level are averaged over about 0.1 eV.", "The formation energy is relative to bcc V and ferromagnetic bcc Fe.", "r²SCAN puts the magnetic metals Cr, Fe and Co too low in energy beside many of their compounds, so one that has been made can seem unstable, most of all where that element is among its competing phases. In our tests, the formation energies of CoSb, Co₂P, Zr₂Co, HfCo₂, FeGe, FeSi and Cr₃Si lay about 0.1 to 0.2 eV per atom above measured ones, but those of Pt's alloys with Cr or Fe (CrPt₃, FePt, FePt₃ and Fe₃Pt) lay about as far below.", "r²SCAN can give a metal moments that are too large, or that the real one lacks, and can choose the wrong order."], "structure": {"cell": {"a": 2.935}, "sites": [["V", "1a", 0, 0, 0], ["Fe", "1b", 0.5, 0.5, 0.5]], "relaxed_in": "r²SCAN", "before_relaxation": {"source": "a measured one from the Crystallography Open Database", "space_group": "Pm-3m", "cell": {"a": 2.91}, "sites": [["V", "1a", 0, 0, 0], ["Fe", "1b", 0.5, 0.5, 0.5]]}}, "values": {"formation_energy_eV_per_atom": -0.055, "energy_above_hull_meV_per_atom": 55, "cohesive_energy_eV_per_atom": 4.72, "band_gap_eV": 0.0, "states_at_fermi_level_per_eV_per_atom": 0.81, "unenhanced_sommerfeld_coefficient_mJ_per_K2_per_mol_of_atoms": 1.92, "density_g_per_cm3": 7.01, "volume_Å3_per_atom": 12.64, "magnetic_order": "ferrimagnetic", "kind_of_order_is_decided_in_this_method": true, "net_moment_μB_per_formula_unit": 0.81, "dimensions_of_bonding": 3, "is_polar": false, "nearest_neighbours_Å": {"V–Fe": 2.54}, "neighbours": {"V": "8 Fe at 2.54 Å and 6 V at 2.94 Å", "Fe": "8 V at 2.54 Å and 6 Fe at 2.94 Å"}, "lowest_mixture_of_other_formulas": [{"formula": "VFe2", "space_group": "I4/mmm", "share_of_atoms": 0.6, "formation_energy_eV_per_atom": -0.127, "structure_is_by_analogy": true}, {"formula": "V3Fe", "space_group": "P4/mmm", "share_of_atoms": 0.4, "formation_energy_eV_per_atom": -0.085, "structure_is_by_analogy": true}], "energy_above_that_mixture_meV_per_atom": 55}, "measured": ["Measured at an unlisted temperature: a = 2.910 Å (Seki et al., Journal of Materials Science 14, 2404, 1979; COD 1522880). The relaxed volume is 2.6% larger.", "The measured net moment is about 0.82 μB per formula unit (quoted by Chandross and Shoemaker, Journal of the Physical Society of Japan, 1962).", "The measured bulk modulus is 176 GPa, with a long-range order parameter of 0.87, by ultrasonic pulse-echo, on a polycrystal (Muñoz et al., Physical Review Letters, 2011).", "The measured isotropic shear modulus is 65.6 GPa, with a long-range order parameter of 0.87, by ultrasonic pulse-echo, on a polycrystal (Muñoz et al., Physical Review Letters, 2011).", "A measured moment includes the orbital part, which a calculation without spin–orbit coupling leaves out.", "Measured: saturation moment per atom 0.41 μB (saturation magnetisation).", "Measured: saturation moment per atom 0.49 μB (CuZn type, 0 K, ordered state).", "Measured: volume 12.32 Å³/atom (diffraction)."], "notes_on_the_results": {"notes": ["Learned potentials relaxed some other structures of this formula and put them higher, and DFT didn't calculate them, so one may still be lower. The nearest are in space groups Cmmm and R-3m, and are estimated to lie about 35 and 75 meV per atom higher.", "The relaxed crystal is itself among the listed phases, one from the Materials Project, and the Materials Project or the COD lists a sample in its space group."]}, "run_times": {"relaxation_and_ground_state": ["r²SCAN single point, 13 runs: from 1 s (2 atoms, 2,916 k-points, light settings) to 44 s (8 atoms, 864 k-points, spin-polarised, light settings) on 4 vCPUs (AMD EPYC), summing to 3.4 min.", "r²SCAN relaxation, 3 runs (spin-polarised): from 18 s (2 atoms, 8,788 k-points, 4 steps) to 38 s (4 atoms, 810 k-points, 7 steps) on 4 vCPUs (AMD EPYC), summing to 75 s.", "r²SCAN relaxation (4 atoms, 4,536 k-points, spin-polarised, 4 steps): 82 s on 16 vCPUs (Intel Xeon).", "r²SCAN single point with band energies (2 atoms, 8,788 k-points, bands at 288 k-points, spin-polarised): 21 s on 4 vCPUs (AMD EPYC).", "Together these used 42 vCPU-minutes."]}}